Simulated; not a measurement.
{"formula": "V3AsN", "space_group": "Cmcm", "property": "a calculation that gave no result", "of": {"calculation": "a search for hops in a learned potential", "settings": {"ion": "N", "by": "interstitial"}}, "method": {"name": "a search for hops in a learned potential, for the crystal as relaxed in r²SCAN", "program": "UPET 0.3.1, and the DFT code"}, "notes": ["The remaining notes are on the crystal's structure and ground state.", "r²SCAN can give a metal moments that are too large, or that the real one lacks, and can choose the wrong order."], "structure": {"cell": {"a": 3.239, "b": 9.996, "c": 7.494}, "sites": [["V", "4c", 0, 0.0435, 0.25], ["V", "8f", 0, 0.3799, 0.0519], ["As", "4c", 0, 0.7412, 0.25], ["N", "4a", 0, 0, 0]], "relaxed_in": "r²SCAN", "starting_structure": "a calculated one from the Materials Project"}, "ground_state": {"method": "r²SCAN", "program": "dft", "energy_above_hull_meV_per_atom": 61, "magnetic_order": "antiferromagnetic"}, "notes_on_the_results": {"notes": ["No barrier is given for interstitial N, since the search in the learned potential failed to reach the saddle of a hop that may decide the barrier. So DFT had no sound path to calculate. The search ran in the learned potential PET-OMat, in a supercell of 60 atoms that repeats every 9.7 Å, with the crystal's lattice held. The interstitial and its saddles were then relaxed again in a cell of 300 atoms (15.0 Å), whose energies are given. The interstitial is at (0.50, 0.00, 0.22), with 5 V at 1.89 to 2.08 Å, 1 As at 2.64 Å and 4 N at 2.44 to 2.67 Å. Energies are counted from the interstitial's lowest form. The lowest hops are one of 3.24 Å along a, with its saddle at 1.53 eV; one of 3.29 Å along c, at 1.86 eV; one in which 2 atoms move together, by 5.29 and 2.65 Å, at 1.98 eV; one in which 2 atoms move, but not in step, by 5.24 and 2.31 Å, at 2.00 eV; one in which 2 atoms move, but not in step, by 2.31 and 2.31 Å, at 2.10 eV. Of 20 candidate hops, 8 were followed to a saddle. The search dropped 1 of the 20 beforehand, for lying over about 5 eV halfway or for sliding to another resting place. As the potential relaxes them, without DFT, the hops that it followed to a saddle cross the crystal along a at 1.53 eV, which is at best an upper limit. That figure doesn't count as a value. As the potential relaxes it, a form of the interstitial has equivalent places 0.5 Å apart, which the search counts as one. No saddle was sought for the step between them, so if the path needs that step, the barrier may be higher. Halfway along, and roughly relaxed by the potential in the smaller cell, one hop whose saddle wasn't reached lies at 1.29 eV. The search broke down there, so that is no result. Its band had its highest image at 18.16 eV when given up, which is no result either. Every barrier, place, length and energy here, but the perfect crystal's, comes from structures that the learned potential relaxed and DFT didn't. Fixed settings of the search for hops, unless a run says otherwise: BFGS relaxes the defect's forms to 0.015 eV/Å or for 150 steps, whichever comes first. Each hop is first relaxed halfway along, in up to 5 of the roomiest ways past the atoms in between. Only hops that may bear on a barrier, and a few more, get a band, by one of those ways. Another way gets one only if its middle lies below that band's top, so a lower way can be missed. A band starts with 5 to 9 images between its ends, and has springs of 1 eV/Å² and the improved tangent. FIRE moves it to 0.3 eV/Å or for 25 steps, and then, with its top image climbing and looser limits for the others, to 0.04 eV/Å or for 80 steps. A band that passes a resting place is split there. A top image that hasn't settled is then moved on its own, by BFGS. A hop is given up if its ends relax to other places, if over 0.12 eV/Å is left on its top image, or if an atom jumps over 2.2 Å between images. In a larger cell BFGS relaxes each form and saddle to 0.01 eV/Å or for 110 steps, with a saddle kept from moving along its unstable mode, or along its band if none is found. It counts as lost there if its fastest atom's distance to one of its 4 nearest neighbours changes by over 0.3 Å. Any band still running 120 minutes into the search is stopped, and so is any relaxation at 180 minutes. Fixed settings of the denser bands in PET-OMat: up to 12 hops that still have no saddle, and may decide the easiest path or the barrier that was asked for, get such bands from two starts, and keep the lower. Those have 7 to 35 images between their ends, whatever number the run has set, and springs of 5 eV/Å². FIRE moves them whole for up to 250 steps, and only then do their top images climb, by BFGS. They are given up 220 minutes into the search, and in this potential the search's other two limits on time are 180 minutes longer than usual. Within one search, any second potential only recalculates the energies, with no atom moved, and its figures aren't given here."]}, "run_times": {"this_calculation": ["The learned potential PET-OMat, relaxations and nudged elastic bands for an interstitial's hops, then single points of the smaller cell in MACE-MPA-0 (61 atoms, at least 8 paths, minima and saddles relaxed again with 301 atoms): 4.2 h on 16 vCPUs (Intel Xeon)."]}}